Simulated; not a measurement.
{"formula": "TlVO3", "space_group": "Pbcm", "property": "lattice thermal conductivity", "of": {"temperature_K": 600}, "method": {"name": "the phonons' Boltzmann equation by relaxation times, with three-phonon and isotope scattering, and wave-like tunnelling between branches, on forces from r²SCAN", "program": "The DFT code and phono3py 4.13, with our own scripts for the force constants", "known_error": "In our tests near 300 K, some in PBEsol, crystals that were too anharmonic for this method or had imaginary modes came out at 0.3 to 4 times the measured value."}, "notes": ["The crystal is taken as perfectly ordered, and any mixing of its elements on one kind of site, as in a solid solution, would usually lower the conductivity, and greatly if their masses differ widely.", "Wavevectors q are in the reciprocal axes of the conventional cell.", "The vibrations are calculated without spin–orbit coupling, which can shift them with such heavy atoms.", "The remaining notes are on the crystal's structure and ground state.", "In our tests on thirteen oxides of pentavalent V, the gap in r²SCAN was from 13% narrower than the measured one to 30% wider, and more often wider."], "caution": "Some of these results are doubtful; see the notes after them.", "structure": {"cell": {"a": 5.226, "b": 11.092, "c": 5.749}, "sites": [["Tl", "4d", 0.0662, 0.0968, 0.25], ["V", "4d", 0.4658, 0.8342, 0.25], ["O", "4c", 0.4255, 0.25, 0], ["O", "4d", 0.1507, 0.8445, 0.25], ["O", "4d", 0.4116, 0.4697, 0.25]], "relaxed_in": "r²SCAN", "starting_structure": "a calculated one from the Materials Project"}, "values": {"conductivity_W_per_m_K": null}, "ground_state": {"method": "r²SCAN", "program": "dft", "energy_above_hull_meV_per_atom": 2, "magnetic_order": "none"}, "notes_on_the_results": {"notes": ["The conductivity isn't settled, since the fitted force constants give imaginary phonons, among them a long sound wave of 5i cm⁻¹ at q = (1/7, 0, 0) (in the Brillouin zone of Pbcm), moving the atoms mostly along c, with 71% of its kinetic energy on Tl, 14% on V and 14% on O, which may be the fit's error or a real instability.", "With the imaginary modes simply left out, phono3py gives 0.80 W/(m K) at 600 K, as a mean over directions, with principal values from 0.45 to 1.3. That is by relaxation times and tunnelling, and without four-phonon scattering. It may be far off, and counts as no value. In our test in DFT, five real crystals with modes of up to 110i cm⁻¹ came out at 0.3 to 1.9 times their measured conductivities.", "In its harmonic spectrum, by frozen waves, a mode at Γ or on the zone's boundary is too soft, beside the calculation's noise, to be sure of its frequency or that it's real."]}, "run_times": {"this_property": ["Drawing of randomly displaced supercells: 2 s on 4 vCPUs (AMD EPYC).", "r²SCAN single point, 28 runs: from 15 s (60 atoms, 2 k-points) to 25 s (60 atoms, 4 k-points) on 4 vCPUs (AMD EPYC), summing to 9.8 min.", "r²SCAN single point, 46 runs: from 10 s (100 atoms, 2 k-points) to 26 s (100 atoms, 6 k-points) on 16 vCPUs, summing to 12 min.", "r²SCAN DFPT permittivity and Born charges with their ground state (20 atoms, 24 k-points, further k-points of its own for the field's response): 21 s on 16 vCPUs (AMD EPYC).", "phono3py, harmonic phonons, after a fit of force constants to given forces (20 atoms, 315 q-points): 44 s on 16 vCPUs (AMD EPYC).", "phono3py, phonon Boltzmann transport by relaxation times with three-phonon scattering, after a fit of force constants to given forces (20 atoms, 315 q-points): 1.7 min on 16 vCPUs (AMD EPYC).", "Together these used 4.7 vCPU-hours."]}}